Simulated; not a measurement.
{"formula": "SrPd2In", "space_group": "R-3m", "property": "relaxed structure and formation energy", "method": {"name": "r²SCAN", "program": "dft", "known_error": "On alloys and other crystals with few anions or none in our tests, it missed measured formation enthalpies by 0.05 eV per atom and volumes by 1.5% on average. Its competing phases and elements may have used one too. Put on one zero, their energies agreed within 0.13 meV per atom in nine of ten, but about one magnetic run in fifty ended in another state."}, "notes": ["A learned potential took the relaxation's first steps, and DFT finished it. No distortion of lower symmetry was looked for, except any that an order of spins or orbitals brings, so the crystal may be unstable against one.", "The hull is built from a list of measured and predicted phases of these elements, in the same method. Most of those were relaxed by a learned potential and then loosely by DFT, which in a few left the potential's cell as it was.", "In our tests the cohesive energies of 22 transition metals missed by 0.4 eV per atom on average, and a compound carries its elements' errors in proportion.", "The states at the Fermi level are averaged over about 0.1 eV.", "The formation energy is relative to fcc Sr (ferromagnetic in r²SCAN, unlike the real metal; the moments lower that metal by about 8 meV per Sr atom), fcc Pd (ferromagnetic in r²SCAN, unlike the real metal; the moments lower that metal by about 10 meV per Pd atom) and tetragonal In."], "structure": {"cell": {"a": 4.627, "c": 15.512}, "sites": [["Sr", "3a", 0, 0, 0], ["Pd", "6c", 0, 0, 0.1985], ["In", "3b", 0, 0, 0.5]], "relaxed_in": "r²SCAN", "before_relaxation": {"source": "a calculated one from the Alexandria database", "space_group": "R-3m", "cell": {"a": 4.667, "c": 15.58}, "sites": [["Sr", "3a", 0, 0, 0], ["Pd", "6c", 0, 0, 0.1996], ["In", "3b", 0, 0, 0.5]]}}, "values": {"formation_energy_eV_per_atom": -0.693, "energy_above_hull_meV_per_atom": 15, "cohesive_energy_eV_per_atom": 3.79, "band_gap_eV": 0.0, "states_at_fermi_level_per_eV_per_atom": 0.45, "unenhanced_sommerfeld_coefficient_mJ_per_K2_per_mol_of_atoms": 1.07, "density_g_per_cm3": 7.19, "volume_Å3_per_atom": 23.97, "magnetic_order": "none", "dimensions_of_bonding": 3, "is_polar": false, "nearest_neighbours_Å": {"Pd–In": 2.72, "Sr–Pd": 3.08}, "neighbours": {"Sr": "8 Pd (2 at 3.08 and 6 at 3.39 Å) and 6 In at 3.72 Å", "Pd": "3 In at 2.72 Å, 3 Pd at 2.85 Å and 4 Sr (1 at 3.08 and 3 at 3.39 Å)", "In": "6 Pd at 2.72 Å and 6 Sr at 3.72 Å [distorted icosahedron]"}, "lowest_mixture_of_other_formulas": [{"formula": "SrPd3In2", "space_group": "P6mm", "share_of_atoms": 0.6, "formation_energy_eV_per_atom": -0.719, "structure_is_from": "our own calculations"}, {"formula": "Sr2Pd2In", "space_group": "C2/c", "share_of_atoms": 0.25, "formation_energy_eV_per_atom": -0.71, "structure_is_from": "the Materials Project"}, {"formula": "SrPd2", "space_group": "Fd-3m", "share_of_atoms": 0.15, "formation_energy_eV_per_atom": -0.661, "structure_is_from": "the Materials Project"}], "energy_above_that_mixture_meV_per_atom": 15}, "notes_on_the_results": {"notes": ["Another structure of this formula, one from OQMD in space group P6_3/mmc, lies 2 meV per atom below the crystal, which counts as a tie, and has nearly the same volume.", "No lower state came from starting with parallel spins."]}, "run_times": {"relaxation_and_ground_state": ["The learned potential PET-MAD, first guess at the structure, which DFT may not use (4 atoms): 11 s on 4 vCPUs (Intel Xeon).", "r²SCAN single point, 4 runs (4 atoms): from 7 s (432 k-points, light settings) to 11 s (432 k-points, spin-polarised, light settings) on 4 vCPUs (AMD EPYC), summing to 36 s.", "r²SCAN relaxation (4 atoms, 448 k-points, 5 steps): 15 s on 4 vCPUs (AMD EPYC).", "r²SCAN relaxation (4 atoms, 2,560 k-points, 6 steps): 15 s on 16 vCPUs (AMD EPYC).", "r²SCAN single point with band energies (4 atoms, 675 k-points, bands at 278 k-points): 17 s on 4 vCPUs (AMD EPYC).", "Together these used 9.3 vCPU-minutes."]}}